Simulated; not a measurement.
{"formula": "SmBO3", "space_group": "P-1", "property": "lattice thermal conductivity", "of": {"temperature_K": 300}, "method": {"name": "the phonons' Boltzmann equation with three-phonon, four-phonon and isotope scattering, and wave-like tunnelling between branches, on forces from r²SCAN", "program": "Our DFT code, phono3py 4.13 and FourPhonon 1.3, with our own scripts for the force constants", "known_error": "In our test of r²SCAN near 300 K on 44 crystals that are bonded in three dimensions, it lay typically 13% above single crystals' measured values and 50% above polycrystals', and one in ten was off by a factor of 2."}, "notes": ["The conductivity is a mean over directions, for the perfect lattice as it is at 0 K, whether or not that survives to this temperature.", "The force constants were fitted to the forces in 142 randomly displaced supercells, with Born charges found by perturbation theory in our DFT code with r²SCAN.", "The strongest bonds set the cubic forces' share, which says little of a loosely held atom.", "The carriers' medians are weighted by the heat that each mode carries, and that of the free path needn't be the product of the other two. These medians follow whichever modes still carry the heat, so more scattering can raise them.", "Branches are counted from the lowest at each wavevector.", "The phonons' mesh has 343 wavevectors, and a listed mode's share of the heat is that of all its equivalent wavevectors together. The modes nearest Γ also stand for the longer waves that the mesh misses, so their shares, and those of the lowest frequencies, depend on the mesh.", "Tunnelling between branches is in the conductivity, and is left out of the shares of the heat and of the medians.", "The 4f levels of Sm, which scatter phonons and hold heat in a real crystal, are left out.", "An element's sites are numbered in the order in which the structure lists them.", "Wavevectors q are in the reciprocal axes of the conventional cell.", "Our tests of these vibrations against measurement had no crystal with a partly filled 4f shell in the core.", "The remaining notes are on the crystal's structure and ground state.", "A measured crystal that otherwise matches it is reported with a distortion to a lower symmetry, which the calculated one lacks.", "A real form can lie above another if it is made at high pressure or temperature. DFT can also misrank two forms, as r²SCAN puts rutile above anatase, and hcp Co above bcc.", "Sm is calculated as trivalent, with its 4f electrons held in the core, so their moment and levels are left out. Its PAW file is pslibrary's, regenerated with an added f projector that was set by agreement with VASP.", "Sm's empty 4f level may really lie below the conduction band, and narrow the gap.", "The gap in r²SCAN is usually too narrow, unless a real 4f level lies inside it."], "caution": "The crystal's structure or ground state is in some doubt; see the notes after the results.", "values": {"conductivity_W_per_m_K": 3.1, "conductivity_by_axis_W_per_m_K": {"a": 3.4, "b": 3.2, "c": 3.4}, "principal_conductivities_W_per_m_K": [2.2, 3.2, 3.9], "isotopically_pure_conductivity_W_per_m_K": 3.1, "conductivity_in_100_nm_grains_W_per_m_K": 2.5, "conductivity_by_axis_within_one_100_nm_grain_W_per_m_K": {"a": 2.7, "b": 2.5, "c": 2.6}, "frequency_below_which_heat_is_carried_in_100_nm_grains_cm-1": {"50%": 68, "90%": 192}, "percent_of_heat_by_the_lowest_three_branches_in_100_nm_grains": 66, "lattice_thermal_diffusivity_mm2_per_s": 1.3, "isochoric_heat_capacity_MJ_per_m3_K": 2.32, "heat_carriers": {"median_free_path_nm": 20, "median_speed_km_per_s": 2.8, "median_lifetime_ps": 6.1, "percent_of_heat_capacity_that_carries_half_the_heat": 0.88}, "frequency_below_which_heat_is_carried_cm-1": {"50%": 61, "90%": 164}, "percent_of_heat_by_frequency_cm-1": {"0 to 50": 35, "50 to 100": 41, "100 to 150": 12, "150 to 200": 5, "200 to 250": 2, "250 to 300": 2, "over 300": 4}, "percent_of_heat_by_branch": {"1": 21, "2": 32, "3": 20, "4": 3, "5": 3, "6": 3, "7 to 60": 19}, "modes_that_carry_the_most_heat": [{"branch": 3, "at": "q = (1/7, 0, 0)", "equivalent_wavevectors": 2, "frequency_cm-1": 44, "speed_km_per_s": 6.4, "lifetime_ps": 10, "percent_of_heat": 2.8}, {"branch": 2, "at": "q = (0, 0, 1/7)", "equivalent_wavevectors": 2, "frequency_cm-1": 23, "speed_km_per_s": 3.0, "lifetime_ps": 43, "percent_of_heat": 2.6}, {"branch": 2, "at": "q = (1/7, −1/7, 0)", "equivalent_wavevectors": 2, "frequency_cm-1": 35, "speed_km_per_s": 3.6, "lifetime_ps": 26, "percent_of_heat": 2.4}, {"branch": 3, "at": "q = (0, 0, 1/7)", "equivalent_wavevectors": 2, "frequency_cm-1": 50, "speed_km_per_s": 6.3, "lifetime_ps": 9.3, "percent_of_heat": 2.4}, {"branch": 3, "at": "q = (0, 1/7, 0)", "equivalent_wavevectors": 2, "frequency_cm-1": 49, "speed_km_per_s": 6.1, "lifetime_ps": 8.7, "percent_of_heat": 2.1}, {"branch": 3, "at": "q = (1/7, −1/7, 0)", "equivalent_wavevectors": 2, "frequency_cm-1": 65, "speed_km_per_s": 6.1, "lifetime_ps": 8.1, "percent_of_heat": 2.1}, {"branch": 2, "at": "q = (0, 1/7, 0)", "equivalent_wavevectors": 2, "frequency_cm-1": 20, "speed_km_per_s": 2.7, "lifetime_ps": 41, "percent_of_heat": 2.0}, {"branch": 3, "at": "q = (1/7, 0, −1/7)", "equivalent_wavevectors": 2, "frequency_cm-1": 65, "speed_km_per_s": 6.5, "lifetime_ps": 6.7, "percent_of_heat": 1.9}], "heat_capacity_weighted_anharmonic_linewidth_percent_of_frequency": 2.6, "cubic_forces_at_classical_thermal_displacements_percent_of_harmonic": 13, "four_phonon_percent_of_heat_carrying_phonons_scattering": 11, "tunnelling_percent_of_conductivity": 12}, "structure": {"cell": {"a": 6.234, "b": 6.487, "c": 6.492, "alpha": 93.09, "beta": 107.9, "gamma": 107.44}, "sites": [["Sm", "2i", 0.0589, 0.3455, 0.271], ["Sm", "2i", 0.4377, 0.2178, 0.8133], ["B", "2i", 0.0228, 0.7861, 0.2405], ["B", "2i", 0.4906, 0.2712, 0.2763], ["O", "2i", 0.0305, 0.0262, 0.7706], ["O", "2i", 0.0892, 0.3636, 0.6464], ["O", "2i", 0.1499, 0.7169, 0.1281], ["O", "2i", 0.3752, 0.3845, 0.1279], ["O", "2i", 0.3781, 0.8343, 0.7971], ["O", "2i", 0.4541, 0.2662, 0.4708]], "relaxed_in": "r²SCAN", "starting_structure": "a calculated one from the Materials Project"}, "ground_state": {"method": "r²SCAN", "program": "our DFT code", "energy_above_hull_meV_per_atom": 10, "magnetic_order_without_4f_moments": "none"}, "notes_on_the_results": {"notes": ["The direction of the lowest principal value lies 34° from the normal to b and c.", "The conductivity would be 12% higher without four-phonon scattering, and unchanged in the relaxation-time approximation.", "Our own correction for the longest sound waves, which phono3py's mesh samples poorly, gives 14% of the conductivity.", "The grains' walls are taken to scatter every phonon. The conductivity in grains includes 0.36 W/(m K) of tunnelling, which was calculated again with the walls' scattering added to the modes' widths. The values by axis within one grain include tunnelling.", "Tunnelling isn't calculated again for the mean values without four-phonon scattering and with one isotope of each element, but is held at 0.36 W/(m K).", "By the fitted force constants, the lowest optical mode at Γ is 78 cm⁻¹, with 79% of its kinetic energy on Sm (60% on Sm1 and 19% on Sm2) and 18% on O (11% on O6); and the lowest mode of the waves that double the cell, at q = (0, 0, 1/2), is 41 cm⁻¹, with 78% of its kinetic energy on Sm (44% on Sm1 and 34% on Sm2) and 18% on O. A mode can be low because its atoms are heavy, so these shares needn't show which atom is held most loosely.", "A separate calculation of its harmonic spectrum, by frozen waves, found no imaginary mode at its own wavevectors.", "The remaining notes are on the crystal's structure and ground state.", "The crystal lies 10 meV per atom above another structure of this formula, one built by analogy with a form of GdBO₃, in space group C2/c."]}, "run_times": {"this_property": ["Drawing of randomly displaced supercells: 3 s on 4 vCPUs (AMD EPYC).", "Our DFT code, r²SCAN single point, 114 runs: from 7 s (80 atoms, 4 k-points) to 23 s (100 atoms, 2×2×2 k-mesh) on 16 vCPUs, summing to 22 min.", "Our DFT code, r²SCAN single point, 32 runs: from 14 s (60 atoms, 4 k-points) to 27 s (100 atoms, 2 k-points) on 4 vCPUs (AMD EPYC), summing to 10 min.", "Our DFT code, r²SCAN DFPT permittivity and Born charges with their ground state (20 atoms, 48 k-points): 74 s on 16 vCPUs (AMD EPYC).", "phono3py and FourPhonon, phonon Boltzmann transport with three-phonon scattering and randomly sampled four-phonon processes, after a fit of force constants to given forces (20 atoms, 343 three-phonon q-points): 14 min on 16 vCPUs (Intel Xeon).", "Together these used 11 vCPU-hours."]}}